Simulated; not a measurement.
{"material": "amorphous Ga₀.₈Nb₀.₂O₁.₇ on GaN", "family": "amorphous insulators on GaN and silicon carbide", "design": {"channel": "GaN", "host": "Ga", "guest": "Nb", "share": 0.2, "nitrogen": 0}, "what": "one periodic stack of amorphous Ga₀.₈Nb₀.₂O₁.₇ and GaN(0001), with two interfaces", "formula": "Ga157Nb9H18N120O87", "method": "Quenched from the melt with the learned potential PET-MAD, and partly relaxed in r²SCAN with the channel's inner planes held. The barriers use this stack's line-up, HSE06 edges for the channel, and dielectric-dependent PBE0 edges for the vibrating glass. The channel is two mirrored halves, whose backs are capped with hydrogen and face each other across a gap.", "check_against_measurements": {"summary": "Barriers for holes were compared with 18 photoemission values from three groups, mostly of simple oxides on GaN. A change of insulator within one group's values was 0.63 eV off, against 1.03 eV for predicting no change, but among the metal oxides alone it was hardly better than predicting no change. Barriers for electrons failed the same check (1.6 eV off, no better than no change), and oxynitrides, the interface's own dipole and the other properties are unchecked.", "properties": {"barrier for holes": {"bar": "missed, with an error in a change of 0.63 eV, where 0.5 was allowed and predicting no change gives 1.03", "least_change_taken_as_resolved": "0.65 eV"}}, "failed": {"barrier for electrons": "an error in a change of 1.63 eV, against a bar of 0.50 and 1.60 for predicting no change"}}, "known_limit": "Against 12 measured cases on GaN and SiC, ten of this method's conduction edges were within about 0.8 eV, as often high as low. MgO's was about 3 eV too low, and that of an oxide of Al and Ti 1.5 eV too high. So a change in the barrier for electrons between insulators was no better than predicting none.", "caveats": ["By our own rule, a cell is partly crystallised if its cations' strongest Bragg peak is over half a perfect crystal's. Glassy ones have 0.15 to 0.4 of it, and some lie between.", "The hybrid's gaps of these glasses can miss those of real films by about 2 eV either way. Silica's is 9.9 eV against a measured 8.9 (Afanas'ev and Stesmans, 2000), and MgO's barriers on GaN are 2.3 eV for holes and 0.1 for electrons, against a measured 1.2 and 2.8 (Supardan and colleagues, 2019)."], "against_photoemission": "This very pair wasn't compared. In the check's Ga₂O₃ on GaN, the insulator's conduction edge over the channel's valence edge is 0.38 eV below one group's measured value, and the barrier for holes is within 0.1 eV of one group's measured value. This design may miss by another amount.", "quench_ps": 14.4, "partly_crystallised": false, "strongest_bragg_peak_of_the_cations": 0.21, "barriers_ev": {"electrons": 1.046, "holes": 1.206}, "r2scan_gap_at_one_k_point_ev": 2.395, "largest_force_left_ev_angstrom": 0.15, "structure_from_learned_potential": {"lattice_angstrom": [[9.567, 5.524, 0.0], [-9.567, 5.524, 0.0], [0.0, 0.0, 46.871]], "sites_fractional": [["Ga", 0.9984, 0.5049, 0.5995], ["Ga", 0.1626, 0.8361, 0.5974], ["Ga", 0.9951, 0.0035, 0.5973], ["Ga", 0.1666, 0.3367, 0.598], ["Ga", 0.3285, 0.6673, 0.598], ["Ga", 0.3284, 0.1651, 0.5993], ["Ga", 0.4976, 0.499, 0.5987], ["Ga", 0.6622, 0.8303, 0.5995], ["Ga", 0.4988, 0.9978, 0.5979], ["Ga", 0.6638, 0.3286, 0.5975], ["Ga", 0.8301, 0.6672, 0.5986], ["Ga", 0.8335, 0.1661, 0.5967], ["N", 0.1638, 0.6695, 0.5844], ["N", 0.3335, 0.0018, 0.5853], ["N", 0.1667, 0.1703, 0.5845], ["N", 0.3326, 0.5019, 0.5849], ["N", 0.496, 0.8314, 0.5843], ["N", 0.4972, 0.3306, 0.5853], ["N", 0.6634, 0.6638, 0.5851], ["N", 0.8268, 0.997, 0.5842], ["N", 0.6654, 0.1642, 0.5842], ["N", 0.8293, 0.498, 0.5855], ["N", 0.9946, 0.8357, 0.5841], ["N", 0.9999, 0.3375, 0.5852], ["Ga", 0.1666, 0.6671, 0.5431], ["Ga", 0.3336, 0.0004, 0.5434], ["Ga", 0.1672, 0.1674, 0.5431], ["Ga", 0.3336, 0.5005, 0.5433], ["Ga", 0.4998, 0.8331, 0.5432], ["Ga", 0.4994, 0.3329, 0.5435], ["Ga", 0.6663, 0.6663, 0.5436], ["Ga", 0.832, 0.9989, 0.543], ["Ga", 0.6663, 0.1662, 0.5428], ["Ga", 0.8333, 0.5, 0.5435], ["Ga", 0.9989, 0.8336, 0.543], ["Ga", 0.0003, 0.3345, 0.5433], ["N", 0.0, 0.5, 0.5295], ["N", 0.1667, 0.8333, 0.5295], ["N", 0.0, 0.0, 0.5295], ["N", 0.1667, 0.3333, 0.5295], ["N", 0.3333, 0.6667, 0.5295], ["N", 0.3333, 0.1667, 0.5295], ["N", 0.5, 0.5, 0.5295], ["N", 0.6667, 0.8333, 0.5295], ["N", 0.5, 0.0, 0.5295], ["N", 0.6667, 0.3333, 0.5295], ["N", 0.8333, 0.6667, 0.5295], ["N", 0.8333, 0.1667, 0.5295], ["Ga", 0.0, 0.5, 0.4878], ["Ga", 0.1667, 0.8333, 0.4878], ["Ga", 0.0, 0.0, 0.4878], ["Ga", 0.1667, 0.3333, 0.4878], ["Ga", 0.3333, 0.6667, 0.4878], ["Ga", 0.3333, 0.1667, 0.4878], ["Ga", 0.5, 0.5, 0.4878], ["Ga", 0.6667, 0.8333, 0.4878], ["Ga", 0.5, 0.0, 0.4878], ["Ga", 0.6667, 0.3333, 0.4878], ["Ga", 0.8333, 0.6667, 0.4878], ["Ga", 0.8333, 0.1667, 0.4878], ["N", 0.1667, 0.6667, 0.4741], ["N", 0.3333, 1.0, 0.4741], ["N", 0.1667, 0.1667, 0.4741], ["N", 0.3333, 0.5, 0.4741], ["N", 0.5, 0.8333, 0.4741], ["N", 0.5, 0.3333, 0.4741], ["N", 0.6667, 0.6667, 0.4741], ["N", 0.8333, 1.0, 0.4741], ["N", 0.6667, 0.1667, 0.4741], ["N", 0.8333, 0.5, 0.4741], ["N", 0.0, 0.8333, 0.4741], ["N", 1.0, 0.3333, 0.4741], ["Ga", 0.1667, 0.6667, 0.4324], ["Ga", 0.3333, 1.0, 0.4324], ["Ga", 0.1667, 0.1667, 0.4324], ["Ga", 0.3333, 0.5, 0.4324], ["Ga", 0.5, 0.8333, 0.4324], ["Ga", 0.5, 0.3333, 0.4324], ["Ga", 0.6667, 0.6667, 0.4324], ["Ga", 0.8333, 1.0, 0.4324], ["Ga", 0.6667, 0.1667, 0.4324], ["Ga", 0.8333, 0.5, 0.4324], ["Ga", 0.0, 0.8333, 0.4324], ["Ga", 1.0, 0.3333, 0.4324], ["N", 0.0, 0.5, 0.4187], ["N", 0.1667, 0.8333, 0.4187], ["N", 0.0, 0.0, 0.4187], ["N", 0.1667, 0.3333, 0.4187], ["N", 0.3333, 0.6667, 0.4187], ["N", 0.3333, 0.1667, 0.4187], ["N", 0.5, 0.5, 0.4187], ["N", 0.6667, 0.8333, 0.4187], ["N", 0.5, 0.0, 0.4187], ["N", 0.6667, 0.3333, 0.4187], ["N", 0.8333, 0.6667, 0.4187], ["N", 0.8333, 0.1667, 0.4187], ["Ga", 0.0, 0.5, 0.377], ["Ga", 0.1667, 0.8333, 0.377], ["Ga", 0.0, 0.0, 0.377], ["Ga", 0.1667, 0.3333, 0.377], ["Ga", 0.3333, 0.6667, 0.377], ["Ga", 0.3333, 0.1667, 0.377], ["Ga", 0.5, 0.5, 0.377], ["Ga", 0.6667, 0.8333, 0.377], ["Ga", 0.5, 0.0, 0.377], ["Ga", 0.6667, 0.3333, 0.377], ["Ga", 0.8333, 0.6667, 0.377], ["Ga", 0.8333, 0.1667, 0.377], ["N", 0.1667, 0.6667, 0.3633], ["N", 0.3333, 1.0, 0.3633], ["N", 0.1667, 0.1667, 0.3633], ["N", 0.3333, 0.5, 0.3633], ["N", 0.5, 0.8333, 0.3633], ["N", 0.5, 0.3333, 0.3633], ["N", 0.6667, 0.6667, 0.3633], ["N", 0.8333, 1.0, 0.3633], ["N", 0.6667, 0.1667, 0.3633], ["N", 0.8333, 0.5, 0.3633], ["N", 0.0, 0.8333, 0.3633], ["N", 1.0, 0.3333, 0.3633], ["H", 0.3333, 1.0, 0.3415], ["H", 0.1667, 0.1667, 0.3415], ["H", 0.3333, 0.5, 0.3415], ["H", 0.5, 0.8333, 0.3415], ["H", 0.6667, 0.6667, 0.3415], ["H", 0.6667, 0.1667, 0.3415], ["H", 0.8333, 0.5, 0.3415], ["H", 0.0, 0.8333, 0.3415], ["H", 1.0, 0.3333, 0.3415], ["Ga", 0.0018, 0.4929, 0.9974], ["Ga", 0.1711, 0.8334, 0.0011], ["Ga", 0.001, 0.0019, 0.0021], ["Ga", 0.1714, 0.3303, 0.0009], ["Ga", 0.333, 0.6619, 0.9991], ["Ga", 0.3384, 0.1644, 0.0003], ["Ga", 0.5001, 0.493, 0.9999], ["Ga", 0.6644, 0.8291, 0.0025], ["Ga", 0.4992, 0.9953, 0.0009], ["Ga", 0.6682, 0.3299, 0.9998], ["Ga", 0.8342, 0.6649, 0.0007], ["Ga", 0.8301, 0.1631, 0.9985], ["N", 0.1634, 0.6619, 0.0129], ["N", 0.3359, 0.9984, 0.0146], ["N", 0.1714, 0.1645, 0.0141], ["N", 0.3368, 0.4965, 0.014], ["N", 0.4974, 0.8285, 0.0144], ["N", 0.5032, 0.3308, 0.0141], ["N", 0.6661, 0.662, 0.0139], ["N", 0.832, 0.999, 0.0137], ["N", 0.6661, 0.1634, 0.0139], ["N", 0.8374, 0.4983, 0.0123], ["N", 0.0009, 0.8325, 0.0138], ["N", 1.0, 0.327, 0.0129], ["Ga", 0.1658, 0.6654, 0.0548], ["Ga", 0.3338, 0.9999, 0.0558], ["Ga", 0.1681, 0.1671, 0.0557], ["Ga", 0.3343, 0.5, 0.0553], ["Ga", 0.4988, 0.8324, 0.0557], ["Ga", 0.5006, 0.333, 0.0554], ["Ga", 0.6662, 0.6654, 0.0556], ["Ga", 0.8332, 0.0008, 0.0556], ["Ga", 0.6666, 0.1661, 0.0553], ["Ga", 0.8345, 0.4996, 0.0548], ["Ga", 0.0001, 0.8332, 0.0555], ["Ga", 0.9997, 0.3326, 0.0548], ["N", 0.0, 0.5, 0.0691], ["N", 0.1667, 0.8333, 0.0691], ["N", 0.0, 0.0, 0.0691], ["N", 0.1667, 0.3333, 0.0691], ["N", 0.3333, 0.6667, 0.0691], ["N", 0.3333, 0.1667, 0.0691], ["N", 0.5, 0.5, 0.0691], ["N", 0.6667, 0.8333, 0.0691], ["N", 0.5, 0.0, 0.0691], ["N", 0.6667, 0.3333, 0.0691], ["N", 0.8333, 0.6667, 0.0691], ["N", 0.8333, 0.1667, 0.0691], ["Ga", 0.0, 0.5, 0.1108], ["Ga", 0.1667, 0.8333, 0.1108], ["Ga", 0.0, 0.0, 0.1108], ["Ga", 0.1667, 0.3333, 0.1108], ["Ga", 0.3333, 0.6667, 0.1108], ["Ga", 0.3333, 0.1667, 0.1108], ["Ga", 0.5, 0.5, 0.1108], ["Ga", 0.6667, 0.8333, 0.1108], ["Ga", 0.5, 0.0, 0.1108], ["Ga", 0.6667, 0.3333, 0.1108], ["Ga", 0.8333, 0.6667, 0.1108], ["Ga", 0.8333, 0.1667, 0.1108], ["N", 0.1667, 0.6667, 0.1245], ["N", 0.3333, 1.0, 0.1245], ["N", 0.1667, 0.1667, 0.1245], ["N", 0.3333, 0.5, 0.1245], ["N", 0.5, 0.8333, 0.1245], ["N", 0.5, 0.3333, 0.1245], ["N", 0.6667, 0.6667, 0.1245], ["N", 0.8333, 1.0, 0.1245], ["N", 0.6667, 0.1667, 0.1245], ["N", 0.8333, 0.5, 0.1245], ["N", 0.0, 0.8333, 0.1245], ["N", 1.0, 0.3333, 0.1245], ["Ga", 0.1667, 0.6667, 0.1662], ["Ga", 0.3333, 1.0, 0.1662], ["Ga", 0.1667, 0.1667, 0.1662], ["Ga", 0.3333, 0.5, 0.1662], ["Ga", 0.5, 0.8333, 0.1662], ["Ga", 0.5, 0.3333, 0.1662], ["Ga", 0.6667, 0.6667, 0.1662], ["Ga", 0.8333, 1.0, 0.1662], ["Ga", 0.6667, 0.1667, 0.1662], ["Ga", 0.8333, 0.5, 0.1662], ["Ga", 0.0, 0.8333, 0.1662], ["Ga", 1.0, 0.3333, 0.1662], ["N", 0.0, 0.5, 0.1799], ["N", 0.1667, 0.8333, 0.1799], ["N", 0.0, 0.0, 0.1799], ["N", 0.1667, 0.3333, 0.1799], ["N", 0.3333, 0.6667, 0.1799], ["N", 0.3333, 0.1667, 0.1799], ["N", 0.5, 0.5, 0.1799], ["N", 0.6667, 0.8333, 0.1799], ["N", 0.5, 0.0, 0.1799], ["N", 0.6667, 0.3333, 0.1799], ["N", 0.8333, 0.6667, 0.1799], ["N", 0.8333, 0.1667, 0.1799], ["Ga", 0.0, 0.5, 0.2216], ["Ga", 0.1667, 0.8333, 0.2216], ["Ga", 0.0, 0.0, 0.2216], ["Ga", 0.1667, 0.3333, 0.2216], ["Ga", 0.3333, 0.6667, 0.2216], ["Ga", 0.3333, 0.1667, 0.2216], ["Ga", 0.5, 0.5, 0.2216], ["Ga", 0.6667, 0.8333, 0.2216], ["Ga", 0.5, 0.0, 0.2216], ["Ga", 0.6667, 0.3333, 0.2216], ["Ga", 0.8333, 0.6667, 0.2216], ["Ga", 0.8333, 0.1667, 0.2216], ["N", 0.1667, 0.6667, 0.2353], ["N", 0.3333, 1.0, 0.2353], ["N", 0.1667, 0.1667, 0.2353], ["N", 0.3333, 0.5, 0.2353], ["N", 0.5, 0.8333, 0.2353], ["N", 0.5, 0.3333, 0.2353], ["N", 0.6667, 0.6667, 0.2353], ["N", 0.8333, 1.0, 0.2353], ["N", 0.6667, 0.1667, 0.2353], ["N", 0.8333, 0.5, 0.2353], ["N", 0.0, 0.8333, 0.2353], ["N", 1.0, 0.3333, 0.2353], ["H", 0.3333, 1.0, 0.2571], ["H", 0.1667, 0.1667, 0.2571], ["H", 0.3333, 0.5, 0.2571], ["H", 0.5, 0.8333, 0.2571], ["H", 0.6667, 0.6667, 0.2571], ["H", 0.6667, 0.1667, 0.2571], ["H", 0.8333, 0.5, 0.2571], ["H", 0.0, 0.8333, 0.2571], ["H", 1.0, 0.3333, 0.2571], ["O", 0.1454, 0.6901, 0.6826], ["O", 0.6329, 0.8977, 0.745], ["Ga", 0.4928, 0.816, 0.652], ["O", 0.8864, 0.1003, 0.858], ["Ga", 0.5885, 0.5302, 0.8794], ["Ga", 0.6566, 0.6704, 0.9472], ["O", 0.6996, 0.3224, 0.788], ["O", 0.7244, 0.5532, 0.8148], ["O", 0.7435, 0.1024, 0.7915], ["O", 0.7688, 0.3591, 0.7264], ["Ga", 0.6749, 0.1438, 0.6543], ["Ga", 0.4471, 0.1629, 0.727], ["O", 0.2855, 0.5356, 0.6858], ["Ga", 0.1188, 0.1666, 0.9385], ["Ga", 0.4482, 0.4618, 0.7479], ["O", 0.4158, 0.4137, 0.7878], ["Ga", 0.09, 0.8682, 0.79], ["Nb", 0.1653, 0.9448, 0.8871], ["O", 0.3376, 0.0826, 0.8622], ["Ga", 0.8213, 0.3185, 0.9384], ["O", 0.1878, 0.0727, 0.9174], ["Nb", 0.4983, 0.2991, 0.6629], ["Ga", 0.3688, 0.6745, 0.7125], ["O", 0.9881, 0.8096, 0.9118], ["Nb", 0.8804, 0.6975, 0.8383], ["Nb", 0.6685, 0.1658, 0.8233], ["O", 0.7922, 0.7939, 0.8527], ["O", 0.6375, 0.8062, 0.6374], ["O", 0.6435, 0.2842, 0.8579], ["Ga", 0.927, 0.9723, 0.8426], ["Ga", 0.9977, 0.2061, 0.6577], ["O", 0.8395, 0.7022, 0.961], ["O", 0.4906, 0.5291, 0.8492], ["O", 0.3152, 0.1586, 0.6399], ["O", 0.1632, 0.361, 0.6385], ["O", 0.2763, 0.8964, 0.9073], ["O", 0.2512, 0.3126, 0.7443], ["Nb", 0.0341, 0.3833, 0.8123], ["Ga", 0.6433, 0.9739, 0.9446], ["O", 0.1868, 0.3267, 0.9612], ["O", 0.0178, 0.5522, 0.6378], ["O", 0.472, 0.455, 0.6375], ["Ga", 0.7187, 0.2253, 0.7591], ["O", 0.0505, 0.516, 0.7304], ["Ga", 0.8069, 0.0255, 0.7629], ["O", 0.094, 0.0637, 0.8634], ["O", 0.0844, 0.8031, 0.7541], ["O", 0.8565, 0.1895, 0.7417], ["O", 0.4901, 0.1662, 0.6866], ["O", 0.8493, 0.6704, 0.6376], ["O", 0.6846, 0.6518, 0.9098], ["O", 0.5356, 0.4905, 0.9604], ["O", 0.8843, 0.9173, 0.759], ["O", 0.0069, 0.0545, 0.6349], ["O", 0.0808, 0.2542, 0.7973], ["Ga", 0.0148, 0.8573, 0.9493], ["Ga", 0.217, 0.2034, 0.7125], ["Ga", 0.846, 0.6322, 0.9075], ["O", 0.7795, 0.56, 0.8699], ["Nb", 0.7257, 0.5062, 0.7183], ["O", 0.0538, 0.7988, 0.8606], ["Ga", 0.3215, 0.0616, 0.8229], ["O", 0.3693, 0.1723, 0.9612], ["Ga", 0.1413, 0.5373, 0.6628], ["O", 0.52, 0.9896, 0.6378], ["O", 0.3638, 0.33, 0.6865], ["O", 0.965, 0.4317, 0.7822], ["O", 0.1393, 0.3697, 0.8543], ["O", 0.6349, 0.6137, 0.7296], ["O", 0.2315, 0.876, 0.8132], ["Ga", 0.1769, 0.4804, 0.9445], ["O", 0.1793, 0.8725, 0.9622], ["O", 0.6324, 0.2789, 0.6369], ["Ga", 0.8212, 0.3895, 0.8764], ["O", 0.8401, 0.1797, 0.6362], ["O", 0.0905, 0.1491, 0.6836], ["O", 0.228, 0.5263, 0.9073], ["O", 0.1413, 0.8616, 0.6354], ["O", 0.5049, 0.1521, 0.9186], ["Ga", 0.2345, 0.2537, 0.7828], ["O", 0.7919, 0.1473, 0.959], ["Ga", 0.5512, 0.5413, 0.813], ["O", 0.4968, 0.8299, 0.6916], ["Ga", 0.3562, 0.0064, 0.9407], ["O", 0.5519, 0.0905, 0.7407], ["O", 0.2211, 0.0898, 0.7947], ["O", 0.1827, 0.562, 0.8199], ["Nb", 0.0012, 0.7208, 0.6615], ["O", 0.0476, 0.2319, 0.9125], ["O", 0.6475, 0.456, 0.6811], ["Ga", 0.9213, 0.3352, 0.7153], ["O", 0.3106, 0.6346, 0.9617], ["O", 0.4956, 0.1216, 0.8108], ["O", 0.4858, 0.9706, 0.9613], ["O", 0.6614, 0.9339, 0.9091], ["O", 0.4994, 0.3665, 0.9009], ["O", 0.9806, 0.6662, 0.8072], ["Ga", 0.7389, 0.0665, 0.883], ["O", 0.2625, 0.075, 0.7234], ["Ga", 0.6004, 0.9891, 0.7149], ["Ga", 0.3007, 0.7587, 0.8209], ["Nb", 0.1059, 0.6995, 0.7254], ["O", 0.9058, 0.6312, 0.7012], ["O", 0.0069, 0.0117, 0.9621], ["O", 0.3243, 0.6668, 0.6378], ["Nb", 0.1876, 0.5529, 0.8707], ["O", 0.2961, 0.7726, 0.7306], ["O", 0.8152, 0.5957, 0.7572], ["O", 0.8656, 0.3237, 0.8351], ["O", 0.4474, 0.8188, 0.7984], ["Ga", 0.495, 0.2093, 0.8826], ["O", 0.7221, 0.1193, 0.6897], ["O", 0.0011, 0.3546, 0.6805], ["O", 0.4034, 0.6072, 0.7453], ["O", 0.9563, 0.8794, 0.8125], ["O", 0.6249, 0.0356, 0.8512], ["O", 0.3138, 0.7347, 0.8596], ["Ga", 0.065, 0.2086, 0.8756], ["O", 0.0127, 0.5308, 0.8723], ["O", 0.8207, 0.4618, 0.9148], ["O", 0.6789, 0.3316, 0.9605], ["O", 0.6508, 0.8204, 0.9627], ["O", 0.0472, 0.8836, 0.6814], ["O", 0.6184, 0.6924, 0.7864], ["Ga", 0.3299, 0.4374, 0.6604], ["Ga", 0.5048, 0.7575, 0.7704], ["Ga", 0.135, 0.0349, 0.6572], ["O", 0.8054, 0.2417, 0.8999], ["Ga", 0.76, 0.7315, 0.7598], ["O", 0.5295, 0.3535, 0.7353], ["Ga", 0.524, 0.3178, 0.9401], ["Ga", 0.8389, 0.5066, 0.7887], ["O", 0.9973, 0.4457, 0.9578]]}, "structure_after_r2scan": {"lattice_angstrom": [[9.567, 5.524, 0.0], [-9.567, 5.524, 0.0], [0.0, 0.0, 46.871]], "sites_fractional": [["Ga", 0.9985, 0.5039, 0.599], ["Ga", 0.1628, 0.8374, 0.5978], ["Ga", 0.9972, 0.003, 0.5988], ["Ga", 0.1659, 0.3371, 0.5991], ["Ga", 0.3348, 0.666, 0.5985], ["Ga", 0.3288, 0.1652, 0.6001], ["Ga", 0.4989, 0.4985, 0.5978], ["Ga", 0.667, 0.8323, 0.5995], ["Ga", 0.5, 0.9972, 0.5981], ["Ga", 0.664, 0.3281, 0.5981], ["Ga", 0.8311, 0.6665, 0.598], ["Ga", 0.8353, 0.1665, 0.5975], ["N", 0.1679, 0.6706, 0.5856], ["N", 0.3339, 0.0016, 0.5857], ["N", 0.1669, 0.1708, 0.5853], ["N", 0.3319, 0.4991, 0.5846], ["N", 0.499, 0.8317, 0.5844], ["N", 0.4978, 0.3293, 0.5853], ["N", 0.6649, 0.6646, 0.5848], ["N", 0.8316, 0.9996, 0.5845], ["N", 0.6669, 0.1641, 0.5846], ["N", 0.8295, 0.497, 0.5852], ["N", 0.9958, 0.8359, 0.5842], ["N", 0.0005, 0.3377, 0.5853], ["Ga", 0.1673, 0.6674, 0.5436], ["Ga", 0.3337, 0.0006, 0.5436], ["Ga", 0.167, 0.1675, 0.5436], ["Ga", 0.3329, 0.4998, 0.5431], ["Ga", 0.5001, 0.833, 0.5433], ["Ga", 0.4994, 0.3324, 0.5435], ["Ga", 0.6666, 0.6667, 0.5433], ["Ga", 0.833, 0.9994, 0.5432], ["Ga", 0.6668, 0.1662, 0.5431], ["Ga", 0.8328, 0.4995, 0.5434], ["Ga", 0.9991, 0.834, 0.543], ["Ga", 0.0005, 0.3342, 0.5434], ["N", 0.0, 0.5, 0.5295], ["N", 0.1667, 0.8333, 0.5295], ["N", 0.0, 0.0, 0.5295], ["N", 0.1667, 0.3333, 0.5295], ["N", 0.3333, 0.6667, 0.5295], ["N", 0.3333, 0.1667, 0.5295], ["N", 0.5, 0.5, 0.5295], ["N", 0.6667, 0.8333, 0.5295], ["N", 0.5, 0.0, 0.5295], ["N", 0.6667, 0.3333, 0.5295], ["N", 0.8333, 0.6667, 0.5295], ["N", 0.8333, 0.1667, 0.5295], ["Ga", 0.0, 0.5, 0.4878], ["Ga", 0.1667, 0.8333, 0.4878], ["Ga", 0.0, 0.0, 0.4878], ["Ga", 0.1667, 0.3333, 0.4878], ["Ga", 0.3333, 0.6667, 0.4878], ["Ga", 0.3333, 0.1667, 0.4878], ["Ga", 0.5, 0.5, 0.4878], ["Ga", 0.6667, 0.8333, 0.4878], ["Ga", 0.5, 0.0, 0.4878], ["Ga", 0.6667, 0.3333, 0.4878], ["Ga", 0.8333, 0.6667, 0.4878], ["Ga", 0.8333, 0.1667, 0.4878], ["N", 0.1667, 0.6667, 0.4741], ["N", 0.3333, 1.0, 0.4741], ["N", 0.1667, 0.1667, 0.4741], ["N", 0.3333, 0.5, 0.4741], ["N", 0.5, 0.8333, 0.4741], ["N", 0.5, 0.3333, 0.4741], ["N", 0.6667, 0.6667, 0.4741], ["N", 0.8333, 1.0, 0.4741], ["N", 0.6667, 0.1667, 0.4741], ["N", 0.8333, 0.5, 0.4741], ["N", 0.0, 0.8333, 0.4741], ["N", 1.0, 0.3333, 0.4741], ["Ga", 0.1667, 0.6667, 0.4324], ["Ga", 0.3333, 1.0, 0.4324], ["Ga", 0.1667, 0.1667, 0.4324], ["Ga", 0.3333, 0.5, 0.4324], ["Ga", 0.5, 0.8333, 0.4324], ["Ga", 0.5, 0.3333, 0.4324], ["Ga", 0.6667, 0.6667, 0.4324], ["Ga", 0.8333, 1.0, 0.4324], ["Ga", 0.6667, 0.1667, 0.4324], ["Ga", 0.8333, 0.5, 0.4324], ["Ga", 0.0, 0.8333, 0.4324], ["Ga", 1.0, 0.3333, 0.4324], ["N", 0.0, 0.5, 0.4187], ["N", 0.1667, 0.8333, 0.4187], ["N", 0.0, 0.0, 0.4187], ["N", 0.1667, 0.3333, 0.4187], ["N", 0.3333, 0.6667, 0.4187], ["N", 0.3333, 0.1667, 0.4187], ["N", 0.5, 0.5, 0.4187], ["N", 0.6667, 0.8333, 0.4187], ["N", 0.5, 0.0, 0.4187], ["N", 0.6667, 0.3333, 0.4187], ["N", 0.8333, 0.6667, 0.4187], ["N", 0.8333, 0.1667, 0.4187], ["Ga", 0.0, 0.5, 0.377], ["Ga", 0.1667, 0.8333, 0.377], ["Ga", 0.0, 0.0, 0.377], ["Ga", 0.1667, 0.3333, 0.377], ["Ga", 0.3333, 0.6667, 0.377], ["Ga", 0.3333, 0.1667, 0.377], ["Ga", 0.5, 0.5, 0.377], ["Ga", 0.6667, 0.8333, 0.377], ["Ga", 0.5, 0.0, 0.377], ["Ga", 0.6667, 0.3333, 0.377], ["Ga", 0.8333, 0.6667, 0.377], ["Ga", 0.8333, 0.1667, 0.377], ["N", 0.1667, 0.6667, 0.3633], ["N", 0.3333, 1.0, 0.3633], ["N", 0.1667, 0.1667, 0.3633], ["N", 0.3333, 0.5, 0.3633], ["N", 0.5, 0.8333, 0.3633], ["N", 0.5, 0.3333, 0.3633], ["N", 0.6667, 0.6667, 0.3633], ["N", 0.8333, 1.0, 0.3633], ["N", 0.6667, 0.1667, 0.3633], ["N", 0.8333, 0.5, 0.3633], ["N", 0.0, 0.8333, 0.3633], ["N", 1.0, 0.3333, 0.3633], ["H", 0.3333, 1.0, 0.3415], ["H", 0.1667, 0.1667, 0.3415], ["H", 0.3333, 0.5, 0.3415], ["H", 0.5, 0.8333, 0.3415], ["H", 0.6667, 0.6667, 0.3415], ["H", 0.6667, 0.1667, 0.3415], ["H", 0.8333, 0.5, 0.3415], ["H", 0.0, 0.8333, 0.3415], ["H", 1.0, 0.3333, 0.3415], ["Ga", 0.0019, 0.496, 0.9973], ["Ga", 0.171, 0.8368, 0.0007], ["Ga", 0.0007, 0.0054, 0.0021], ["Ga", 0.1715, 0.3336, 0.0008], ["Ga", 0.3327, 0.6643, 0.9989], ["Ga", 0.3387, 0.1676, 0.0001], ["Ga", 0.5008, 0.4965, 0.9998], ["Ga", 0.6646, 0.8328, 0.0021], ["Ga", 0.4987, 0.9982, 0.0006], ["Ga", 0.6681, 0.3328, 0.9997], ["Ga", 0.8351, 0.6687, 0.0005], ["Ga", 0.8302, 0.1665, 0.9983], ["N", 0.1636, 0.6652, 0.0127], ["N", 0.3359, 0.0013, 0.0145], ["N", 0.1716, 0.1676, 0.014], ["N", 0.3372, 0.4994, 0.014], ["N", 0.4973, 0.8312, 0.0142], ["N", 0.5037, 0.334, 0.0141], ["N", 0.667, 0.6659, 0.0138], ["N", 0.8319, 0.0021, 0.0138], ["N", 0.666, 0.166, 0.0138], ["N", 0.8378, 0.5016, 0.0122], ["N", 0.0014, 0.8362, 0.0138], ["N", 0.0001, 0.3301, 0.0128], ["Ga", 0.1658, 0.6659, 0.0546], ["Ga", 0.334, 0.0004, 0.0557], ["Ga", 0.1681, 0.1674, 0.0556], ["Ga", 0.3343, 0.5003, 0.0553], ["Ga", 0.4987, 0.8328, 0.0555], ["Ga", 0.5007, 0.3336, 0.0554], ["Ga", 0.6663, 0.666, 0.0555], ["Ga", 0.833, 0.0011, 0.0555], ["Ga", 0.6666, 0.1665, 0.0552], ["Ga", 0.8346, 0.5001, 0.0546], ["Ga", 0.0004, 0.8335, 0.0554], ["Ga", 0.9996, 0.3328, 0.0547], ["N", 0.0, 0.5, 0.0691], ["N", 0.1667, 0.8333, 0.0691], ["N", 0.0, 0.0, 0.0691], ["N", 0.1667, 0.3333, 0.0691], ["N", 0.3333, 0.6667, 0.0691], ["N", 0.3333, 0.1667, 0.0691], ["N", 0.5, 0.5, 0.0691], ["N", 0.6667, 0.8333, 0.0691], ["N", 0.5, 0.0, 0.0691], ["N", 0.6667, 0.3333, 0.0691], ["N", 0.8333, 0.6667, 0.0691], ["N", 0.8333, 0.1667, 0.0691], ["Ga", 0.0, 0.5, 0.1108], ["Ga", 0.1667, 0.8333, 0.1108], ["Ga", 0.0, 0.0, 0.1108], ["Ga", 0.1667, 0.3333, 0.1108], ["Ga", 0.3333, 0.6667, 0.1108], ["Ga", 0.3333, 0.1667, 0.1108], ["Ga", 0.5, 0.5, 0.1108], ["Ga", 0.6667, 0.8333, 0.1108], ["Ga", 0.5, 0.0, 0.1108], ["Ga", 0.6667, 0.3333, 0.1108], ["Ga", 0.8333, 0.6667, 0.1108], ["Ga", 0.8333, 0.1667, 0.1108], ["N", 0.1667, 0.6667, 0.1245], ["N", 0.3333, 1.0, 0.1245], ["N", 0.1667, 0.1667, 0.1245], ["N", 0.3333, 0.5, 0.1245], ["N", 0.5, 0.8333, 0.1245], ["N", 0.5, 0.3333, 0.1245], ["N", 0.6667, 0.6667, 0.1245], ["N", 0.8333, 1.0, 0.1245], ["N", 0.6667, 0.1667, 0.1245], ["N", 0.8333, 0.5, 0.1245], ["N", 0.0, 0.8333, 0.1245], ["N", 1.0, 0.3333, 0.1245], ["Ga", 0.1667, 0.6667, 0.1662], ["Ga", 0.3333, 1.0, 0.1662], ["Ga", 0.1667, 0.1667, 0.1662], ["Ga", 0.3333, 0.5, 0.1662], ["Ga", 0.5, 0.8333, 0.1662], ["Ga", 0.5, 0.3333, 0.1662], ["Ga", 0.6667, 0.6667, 0.1662], ["Ga", 0.8333, 1.0, 0.1662], ["Ga", 0.6667, 0.1667, 0.1662], ["Ga", 0.8333, 0.5, 0.1662], ["Ga", 0.0, 0.8333, 0.1662], ["Ga", 1.0, 0.3333, 0.1662], ["N", 0.0, 0.5, 0.1799], ["N", 0.1667, 0.8333, 0.1799], ["N", 0.0, 0.0, 0.1799], ["N", 0.1667, 0.3333, 0.1799], ["N", 0.3333, 0.6667, 0.1799], ["N", 0.3333, 0.1667, 0.1799], ["N", 0.5, 0.5, 0.1799], ["N", 0.6667, 0.8333, 0.1799], ["N", 0.5, 0.0, 0.1799], ["N", 0.6667, 0.3333, 0.1799], ["N", 0.8333, 0.6667, 0.1799], ["N", 0.8333, 0.1667, 0.1799], ["Ga", 0.0, 0.5, 0.2216], ["Ga", 0.1667, 0.8333, 0.2216], ["Ga", 0.0, 0.0, 0.2216], ["Ga", 0.1667, 0.3333, 0.2216], ["Ga", 0.3333, 0.6667, 0.2216], ["Ga", 0.3333, 0.1667, 0.2216], ["Ga", 0.5, 0.5, 0.2216], ["Ga", 0.6667, 0.8333, 0.2216], ["Ga", 0.5, 0.0, 0.2216], ["Ga", 0.6667, 0.3333, 0.2216], ["Ga", 0.8333, 0.6667, 0.2216], ["Ga", 0.8333, 0.1667, 0.2216], ["N", 0.1667, 0.6667, 0.2353], ["N", 0.3333, 1.0, 0.2353], ["N", 0.1667, 0.1667, 0.2353], ["N", 0.3333, 0.5, 0.2353], ["N", 0.5, 0.8333, 0.2353], ["N", 0.5, 0.3333, 0.2353], ["N", 0.6667, 0.6667, 0.2353], ["N", 0.8333, 1.0, 0.2353], ["N", 0.6667, 0.1667, 0.2353], ["N", 0.8333, 0.5, 0.2353], ["N", 0.0, 0.8333, 0.2353], ["N", 1.0, 0.3333, 0.2353], ["H", 0.3333, 1.0, 0.2571], ["H", 0.1667, 0.1667, 0.2571], ["H", 0.3333, 0.5, 0.2571], ["H", 0.5, 0.8333, 0.2571], ["H", 0.6667, 0.6667, 0.2571], ["H", 0.6667, 0.1667, 0.2571], ["H", 0.8333, 0.5, 0.2571], ["H", 0.0, 0.8333, 0.2571], ["H", 1.0, 0.3333, 0.2571], ["O", 0.1431, 0.6789, 0.6792], ["O", 0.6353, 0.9182, 0.7454], ["Ga", 0.5113, 0.8218, 0.6526], ["O", 0.8798, 0.1132, 0.8585], ["Ga", 0.5908, 0.5428, 0.8789], ["Ga", 0.6594, 0.677, 0.9472], ["O", 0.7093, 0.3463, 0.7869], ["O", 0.727, 0.5723, 0.8135], ["O", 0.7426, 0.1204, 0.7912], ["O", 0.7756, 0.3837, 0.7268], ["Ga", 0.6745, 0.1474, 0.6541], ["Ga", 0.4492, 0.1827, 0.728], ["O", 0.274, 0.5342, 0.6879], ["Ga", 0.111, 0.1739, 0.9382], ["Ga", 0.4485, 0.4891, 0.7469], ["O", 0.4174, 0.4349, 0.7866], ["Ga", 0.0934, 0.8944, 0.7903], ["Nb", 0.1644, 0.9618, 0.8863], ["O", 0.3366, 0.102, 0.8621], ["Ga", 0.8217, 0.3283, 0.9379], ["O", 0.183, 0.0841, 0.9175], ["Nb", 0.4938, 0.3079, 0.6629], ["Ga", 0.3479, 0.6863, 0.7119], ["O", 0.9871, 0.8236, 0.9114], ["Nb", 0.8808, 0.7156, 0.8374], ["Nb", 0.671, 0.1889, 0.8225], ["O", 0.7891, 0.8075, 0.8522], ["O", 0.6614, 0.8247, 0.6377], ["O", 0.6468, 0.3031, 0.8582], ["Ga", 0.9225, 0.9871, 0.843], ["Ga", 0.9964, 0.1986, 0.6597], ["O", 0.8416, 0.7111, 0.9611], ["O", 0.4924, 0.5404, 0.8486], ["O", 0.3153, 0.1576, 0.6403], ["O", 0.1575, 0.3651, 0.64], ["O", 0.2745, 0.9125, 0.9069], ["O", 0.253, 0.3395, 0.7431], ["Nb", 0.0377, 0.4037, 0.8117], ["Ga", 0.6438, 0.981, 0.9443], ["O", 0.186, 0.3326, 0.9613], ["O", 0.0107, 0.5419, 0.6379], ["O", 0.4725, 0.4598, 0.6362], ["Ga", 0.7191, 0.2424, 0.7583], ["O", 0.0601, 0.5685, 0.729], ["Ga", 0.8111, 0.0492, 0.7624], ["O", 0.089, 0.0793, 0.864], ["O", 0.0899, 0.8359, 0.7536], ["O", 0.8663, 0.2179, 0.7426], ["O", 0.4809, 0.1777, 0.6877], ["O", 0.8504, 0.6657, 0.6367], ["O", 0.6858, 0.6635, 0.9096], ["O", 0.5382, 0.4971, 0.9604], ["O", 0.8853, 0.9381, 0.7588], ["O", 0.0103, 0.0473, 0.637], ["O", 0.084, 0.2767, 0.7959], ["Ga", 0.0166, 0.8674, 0.9488], ["Ga", 0.2237, 0.2275, 0.7119], ["Ga", 0.8482, 0.6459, 0.9064], ["O", 0.7817, 0.576, 0.8692], ["Nb", 0.7227, 0.5221, 0.7179], ["O", 0.0529, 0.8149, 0.8603], ["Ga", 0.325, 0.0861, 0.8225], ["O", 0.3722, 0.1785, 0.9612], ["Ga", 0.1171, 0.5096, 0.6654], ["O", 0.5219, 0.9877, 0.6377], ["O", 0.3598, 0.3456, 0.684], ["O", 0.9758, 0.4597, 0.7815], ["O", 0.1336, 0.3835, 0.8538], ["O", 0.6312, 0.6314, 0.7291], ["O", 0.2351, 0.9004, 0.8133], ["Ga", 0.1753, 0.4845, 0.9433], ["O", 0.1792, 0.8812, 0.9622], ["O", 0.6313, 0.2811, 0.6374], ["Ga", 0.8233, 0.405, 0.8765], ["O", 0.8441, 0.1823, 0.6372], ["O", 0.0852, 0.1385, 0.6855], ["O", 0.2285, 0.5394, 0.9065], ["O", 0.134, 0.8636, 0.6359], ["O", 0.5069, 0.1636, 0.9181], ["Ga", 0.2374, 0.2752, 0.7813], ["O", 0.7919, 0.1533, 0.9589], ["Ga", 0.5532, 0.5588, 0.8122], ["O", 0.4966, 0.8291, 0.6916], ["Ga", 0.3588, 0.016, 0.9402], ["O", 0.5531, 0.1079, 0.7406], ["O", 0.2203, 0.1118, 0.7948], ["O", 0.1869, 0.5818, 0.8206], ["Nb", 0.0026, 0.709, 0.6602], ["O", 0.0471, 0.2503, 0.913], ["O", 0.6444, 0.4656, 0.6807], ["Ga", 0.9445, 0.3793, 0.7202], ["O", 0.3095, 0.6363, 0.9615], ["O", 0.5003, 0.1572, 0.8107], ["O", 0.4858, 0.9773, 0.9609], ["O", 0.6539, 0.9444, 0.9081], ["O", 0.5023, 0.38, 0.901], ["O", 0.985, 0.6909, 0.8061], ["Ga", 0.7279, 0.0782, 0.8821], ["O", 0.2647, 0.1014, 0.7268], ["Ga", 0.5869, 0.9925, 0.7147], ["Ga", 0.3008, 0.7797, 0.8212], ["Nb", 0.113, 0.757, 0.7212], ["O", 0.9003, 0.6461, 0.698], ["O", 0.0039, 0.0184, 0.9622], ["O", 0.3552, 0.6548, 0.6381], ["Nb", 0.1888, 0.57, 0.8701], ["O", 0.3023, 0.818, 0.7252], ["O", 0.8192, 0.6214, 0.7556], ["O", 0.8672, 0.3422, 0.834], ["O", 0.4456, 0.8411, 0.798], ["Ga", 0.4964, 0.2235, 0.8823], ["O", 0.7083, 0.1152, 0.6894], ["O", 0.9912, 0.3453, 0.6844], ["O", 0.3965, 0.6322, 0.7451], ["O", 0.9555, 0.899, 0.8127], ["O", 0.6195, 0.054, 0.85], ["O", 0.3125, 0.7546, 0.8599], ["Ga", 0.0578, 0.2247, 0.8757], ["O", 0.0131, 0.5456, 0.8723], ["O", 0.8219, 0.4758, 0.9149], ["O", 0.6794, 0.3378, 0.9604], ["O", 0.6524, 0.8277, 0.9623], ["O", 0.0916, 0.8794, 0.6867], ["O", 0.6169, 0.711, 0.7857], ["Ga", 0.3424, 0.4744, 0.6581], ["Ga", 0.5047, 0.7795, 0.7703], ["Ga", 0.1398, 0.0283, 0.6602], ["O", 0.8035, 0.2535, 0.8997], ["Ga", 0.7584, 0.7529, 0.7588], ["O", 0.5317, 0.3749, 0.7352], ["Ga", 0.5252, 0.3265, 0.9399], ["Ga", 0.8467, 0.5317, 0.7867], ["O", 0.9966, 0.4512, 0.9577]]}, "definitions": "The barrier for holes is the channel's valence edge less the insulator's, and that for electrons is the insulator's conduction edge less the channel's. By our own rule, the glass's valence edge passes over one filled level for every 20 anions, which in oxides usually puts it 0.2 to 0.7 eV under the highest, and with nitrogen can put it further. Its conduction edge passes over up to as many empty levels that are spread over fewer than ten atoms.", "run_times": ["r²SCAN and HSE06 on the channel's crystal (4 atoms): 11 s on 16 vCPUs (Intel Xeon).", "melt, quench and vibrations of the glass with PET-MAD, 6 runs (119 atoms): 2,538 to 2,994 s each on 4 vCPUs (AMD EPYC).", "r²SCAN relaxation of the glass in the DFT code, 6 runs (119 atoms): 226 to 784 s each on 16 vCPUs (AMD EPYC).", "levels of the glass in the DFT code, once with HSE06 and twice with dielectric-dependent PBE0, 6 runs (119 atoms): 378 to 863 s each on 16 vCPUs (AMD EPYC, Intel Xeon).", "melt and quench of the insulator on the channel with PET-MAD, 10 runs (301 atoms): 961 to 3,075 s each on 16 vCPUs (AMD EPYC, Intel Xeon).", "r²SCAN relaxation of the stack in the DFT code, 10 runs (391 atoms): 433 to 1,343 s each on 16 vCPUs (AMD EPYC, Intel Xeon)."]}